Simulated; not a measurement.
{"formula": "LaY2Rh3", "space_group": "P-3m1", "property": "Bader charges", "method": {"name": "r²SCAN, with Bader's analysis of the density", "program": "our DFT code", "known_error": "In our tests on over 100 crystals, our DFT code's and VASP's mean charges of an element differed by 0.01 e in the median, and by about 0.3 e at most, in perchlorates, where our DFT code's match a calculation with all the electrons."}, "notes": ["A Bader charge is not an oxidation state: in a salt it's usually smaller, and in an alloy it also counts how the atoms share the space.", "Our own script averages the atoms' charges, and gives any maximum of the density on a bond between two like atoms of a non-metal or metalloid to those atoms.", "Electrons between the atoms, as in an electride, count as an atom's unless the density has a maximum there."], "values": {"mean_charges_e": {"La": 1.3, "Y": 1.62, "Rh": -1.51}, "mean_basin_volumes_Å3": {"La": 20.1, "Y": 14.9, "Rh": 25.3}}, "structure": {"cell": {"a": 4.91, "c": 6.027}, "sites": [["La", "1a", 0, 0, 0], ["Y", "2d", "1/3", "2/3", 0.3386], ["Rh", "1b", 0, 0, 0.5], ["Rh", "2d", "1/3", "2/3", 0.8235]], "relaxed_in": "r²SCAN", "starting_structure": "a calculated one from the Alexandria database"}, "ground_state": {"method": "r²SCAN", "program": "our DFT code", "energy_above_hull_meV_per_atom": 77, "magnetic_order": "none"}, "run_times": {"this_property": ["Our DFT code, r²SCAN single point with Bader charges (6 atoms, 800 k-points): 19 s on 4 vCPUs (AMD EPYC)."]}}